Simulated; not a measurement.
{"subject": "A step of wet etching: the Si–H bond of Si(SiH₃)₃–H, attacked in water by HO₂⁻, keeping its O–O bond, with 3 further water molecules", "context": "The cluster is a free molecule that stands for one site of silicon, with no lattice to hold it. The etchant is met in the SC-1 clean. Clusters and etchants are crossed systematically, so this needn't be a workable etch, and one step's rate isn't a film's etch rate.", "cluster_smiles": "[SiH3][Si:1]([SiH3])([SiH3])[H:2]", "etchant_smiles": "[O-:3]O", "numbered_atoms": "1 is the centre, 2 leaves it, and 3 or an atom like it attacks. Protons on N, O, S and halogens are free to move, so the names are of the starting forms.", "total_charge": -1, "method": {"search": "A learned potential (OrbMol-v2), with a correction for the solvent that we fitted to DFT, searched at random for the complexes, intermediates and saddles, with protons passing directly or by way of the other molecules. It kept only paths on which the named etchant breaks the named bond, though a water may bind the centre too, and which leave the cluster's other bonds whole. So an attack by another of the molecules, on another bond or on a capping group may be faster. Most of that search ran on a quicker network that we taught to copy the potential, which then refined the lowest. All structures are closed shells, so no path by way of radicals, or of the solid's own electrons and holes, was searched.", "structures_and_vibrations": "B3LYP-D4 in PySCF, in a C-PCM continuum of water with SMD's radii (but at least 2 Å for metals), then converged the lowest candidates, followed each saddle downhill to both its ends by relaxations in short steps, and gave the vibrations, by differences of its forces. Its basis is def2-SVP on H to F, and def2-TZVP on heavier atoms without the main groups' f functions, with diffuse functions on N, chalcogens and halogens. Every structure, vibration and energy here is from DFT or beyond. ", "energies": "Final energies are single points by PySCF, in the def2-TZVPD basis with density fitting, in SMD's continuum of water at 25 °C, with SMD18's radii for Br and I and at least 2 Å for each metal. Elements past Kr have def2's scalar-relativistic core potentials, and there is no other relativity, no spin–orbit coupling and no counterpoise correction. The second continuum is C-PCM, with 1.2 times the van der Waals radii (1.32 Å for H, and at least 2.4 Å for metals) and no surface tensions. The values in a vacuum are on the same structures. There most ions with two or more negative charges don't bind their last electrons, which only the basis holds in. CCSD(T) is a composite estimate of its basis limit in a vacuum, with ωB97M-V's solvation energy added: Hartree–Fock in quadruple zeta, MP2's correlation extrapolated from triple and quadruple zeta (both by PySCF), and Psi4's DLPNO-CCSD(T) less its local MP2 in triple zeta, with its normal cut-offs, but for a tight one on pairs and looser ones on triples. The bases are jun-cc-pV(n+d)Z for H, B to F and Al to Cl, cc-pwCVnZ for the d block, and aug-cc-pwCVnZ less its highest diffuse shell for the heavier p block, with core potentials from Cu on. The d block's outer cores and the heavier p block's d shells are correlated, and other cores are frozen. On 14 small reactions of ours, the local approximation was 0.014 eV (0.6% of their mean size) from canonical CCSD(T) on average, and at most 0.04 eV (3%), and bound every complex a little too weakly.", "charges_and_bond_orders": "Charges, Wiberg's bond orders (both in intrinsic atomic orbitals) and frontier levels are ωB97M-V's in SMD. Atoms are numbered by their lines in that point's own structure, and angles are in degrees.", "free_energies": "A free energy adds to each method's energy the zero-point and thermal terms of a rigid rotor and harmonic oscillator, with Grimme's free-rotor entropy for soft modes, at 1 mol/L. Each state is the lowest arrangement that was found for it, with no symmetry number or entropy of conformers, so values are for one bond. Changes of conformer and of hydrogen bonds, the moves of protons away from an intermediate's centre or within the reactants' and products' complexes, and a metal's uptake of water are all taken to be fast.", "barriers_and_rates": "The barrier is the largest rise in free energy along the path, from the separate reactants, their complex, or any intermediate that is reached before that rise's top. B3LYP-D4, with estimated thermal terms, judges which minima off the path are so reached. But where such a minimum seemed deep enough to raise the barrier, and its way in lay within about 30 kJ/mol of that top, ωB97M-V at 25 °C settles it for all methods. Every method's barrier is along the path that is lowest by ωB97M-V, which needn't be its own lowest. Rates are Eyring's, with no tunnelling or recrossing. The continuum is that of pure water at 25 °C at every temperature, which is a rough stand-in for a hot or concentrated bath, and its own entropy is counted in the energy. Bringing molecules together costs a gas's entropy here, so a barrier from the separate reactants probably grows too fast with temperature, by roughly 15 kJ/mol in 100 K, and these rates give no reliable activation energy."}, "known_errors": "These calculations missed their check against measurements, in every method. On 31 measured rates of molecules in water, ωB97M-V's barriers are 13 kJ/mol (17%) off on average, which is over a hundredfold in rate. It orders 49 of 53 clearly different pairs of molecules' rates rightly, but its differences are about as far off as the measured ones are large. Against 19 etch rates of Si, Ge and their compounds, each taken as one site's barrier, it's 27 kJ/mol (30%) off, and orders only 16 of 21 clear pairs rightly, so it doesn't predict selectivities. Its 22 activation energies are 30 kJ/mol (51%) too low on average. No molecule tested an oxidation, fluoride's attack on Si, or any bond of Si or Ge but Si–O, and nothing tested HfO₂, ZrO₂, a low-k film or any III–V compound but AlN. For Si–Si and Si–H bonds, ωB97M-V's barriers are 4 kJ/mol (5%) off on average against five etch rates of silicon, in baths with no oxidant. In our own tests, three new searches in place of the one, with an earlier and less thorough way of following them up, moved 102 barriers by 4 kJ/mol (6%) on average, 13 of them by over 10, and by at most 26. Converging and vibrating the structures again in a triple-zeta basis on every atom moved 21 smaller cases' barriers by 1.2 kJ/mol (1.4%) on average, and by at most 4. The forces leave out the grid's response. Adding it, on a finer grid, moved 34 structures' free energies by 0.3 kJ/mol on average (0.4% of a typical barrier), and by at most 3.", "separate_reactants": {"about": "The zero of every level is the cluster alone at 1 mol/L, and the etchant together with its waters at 1 mol/L, each in the continuum. The etchant's waters are arranged as in a further search, for forms with fewer hydrogen bonds, whose softer vibrations lower the free energy. ", "cluster": {"centre": "Si2", "centre's_charge": -0.0, "centre's_neighbours": [{"atoms": "Si2–H8", "group": "H, which leaves", "length_ang": 1.491, "bond_order": 0.96, "charge": -0.09}, {"atoms": "Si2–Si1", "group": "SiH₃", "length_ang": 2.346, "bond_order": 1.0, "charge": 0.41, "angle_from_the_leaving_atom": 109}, {"atoms": "Si2–Si3", "group": "SiH₃", "length_ang": 2.346, "bond_order": 1.0, "charge": 0.41, "angle_from_the_leaving_atom": 109}, {"atoms": "Si2–Si4", "group": "SiH₃", "length_ang": 2.346, "bond_order": 1.0, "charge": 0.41, "angle_from_the_leaving_atom": 109}], "highest_filled_eV": -9.767, "lowest_empty_eV": 1.078}, "etchant_with_its_waters": {"molecules": "HO₂⁻ + 3 H₂O", "highest_filled_eV": -8.871, "imaginary_modes_counted_as_real_per_cm": ["54i"]}}, "mechanism": "associative: the centre takes a new group, and the bond breaks afterwards", "lowest_path_found": [{"point": "the reactants' complex", "molecules": "Si₄H₁₀ + HO₂⁻ + 3 H₂O", "free_energy_at_25_C_kJ_per_mol": {"ωB97M-V": 35.9, "PBE0-D3(BJ)": 41.7, "r²SCAN-D4": 36.0, "LC-ωPBE-D3(BJ)": 42.6, "CCSD(T)": 42.6, "ωB97M-V in C-PCM": 36.2}, "energy_without_thermal_terms_by_ωB97M-V_kJ_per_mol": -34.4, "centre": "Si2", "centre's_charge": 0.02, "centre's_neighbours": [{"atoms": "Si2–H5", "group": "H, which leaves", "length_ang": 1.498, "bond_order": 0.94, "charge": -0.12}, {"atoms": "Si2–Si1", "group": "SiH₃", "length_ang": 2.348, "bond_order": 1.0, "charge": 0.41, "angle_from_the_leaving_atom": 106}, {"atoms": "Si2–Si3", "group": "SiH₃", "length_ang": 2.338, "bond_order": 1.0, "charge": 0.43, "angle_from_the_leaving_atom": 108}, {"atoms": "Si2–Si4", "group": "SiH₃", "length_ang": 2.34, "bond_order": 1.0, "charge": 0.43, "angle_from_the_leaving_atom": 109}]}, {"point": "saddle 1", "what": "Between the two ends of its descents, Si2–O6 forms.", "unstable_mode_per_cm": "71i", "that_mode_mostly_changes": ["Si2–O6"], "free_energy_at_25_C_kJ_per_mol": {"ωB97M-V": 47.5, "PBE0-D3(BJ)": 54.0, "r²SCAN-D4": 47.9, "LC-ωPBE-D3(BJ)": 57.5, "CCSD(T)": 55.9, "ωB97M-V in C-PCM": 42.0}, "energy_without_thermal_terms_by_ωB97M-V_kJ_per_mol": -26.7, "centre": "Si2", "centre's_charge": 0.12, "centre's_neighbours": [{"atoms": "Si2–H5", "group": "H, which leaves", "length_ang": 1.541, "bond_order": 0.82, "charge": -0.22}, {"atoms": "Si2–Si1", "group": "SiH₃", "length_ang": 2.34, "bond_order": 0.99, "charge": 0.4, "angle_from_the_leaving_atom": 96}, {"atoms": "Si2–Si3", "group": "SiH₃", "length_ang": 2.344, "bond_order": 0.98, "charge": 0.41, "angle_from_the_leaving_atom": 97}, {"atoms": "Si2–Si4", "group": "SiH₃", "length_ang": 2.345, "bond_order": 0.98, "charge": 0.39, "angle_from_the_leaving_atom": 95}, {"atoms": "Si2–O6", "group": "O(O)", "length_ang": 2.254, "bond_order": 0.17, "charge": -0.54, "hydrogen_bonds_accepted": 2, "angle_from_the_leaving_atom": 177}]}, {"point": "intermediate 1", "what": "an adduct", "molecules": "Si₄H₁₁O₂⁻ + 3 H₂O", "free_energy_at_25_C_kJ_per_mol": {"ωB97M-V": 36.0, "PBE0-D3(BJ)": 42.7, "r²SCAN-D4": 36.4, "LC-ωPBE-D3(BJ)": 47.5, "CCSD(T)": 44.2, "ωB97M-V in C-PCM": 30.4}, "energy_without_thermal_terms_by_ωB97M-V_kJ_per_mol": -34.3, "centre": "Si2", "centre's_charge": 0.2, "centre's_neighbours": [{"atoms": "Si2–H5", "group": "H, which leaves", "length_ang": 1.577, "bond_order": 0.74, "charge": -0.26}, {"atoms": "Si2–Si1", "group": "SiH₃", "length_ang": 2.342, "bond_order": 0.97, "charge": 0.37, "angle_from_the_leaving_atom": 90}, {"atoms": "Si2–Si3", "group": "SiH₃", "length_ang": 2.352, "bond_order": 0.95, "charge": 0.37, "angle_from_the_leaving_atom": 89}, {"atoms": "Si2–Si4", "group": "SiH₃", "length_ang": 2.341, "bond_order": 0.97, "charge": 0.38, "angle_from_the_leaving_atom": 90}, {"atoms": "Si2–O6", "group": "O(O)", "length_ang": 1.994, "bond_order": 0.29, "charge": -0.53, "hydrogen_bonds_accepted": 2, "angle_from_the_leaving_atom": 175}]}, {"point": "saddle 2", "what": "Between the two ends of its descents, Si2–H5 breaks and H20 moves from O7 to H5.", "unstable_mode_per_cm": "987i", "that_mode_mostly_changes": ["O7–H20", "H5–H20"], "free_energy_at_25_C_kJ_per_mol": {"ωB97M-V": 97.2, "PBE0-D3(BJ)": 87.4, "r²SCAN-D4": 74.3, "LC-ωPBE-D3(BJ)": 104.0, "CCSD(T)": 103.5, "ωB97M-V in C-PCM": 89.6}, "energy_without_thermal_terms_by_ωB97M-V_kJ_per_mol": 36.4, "centre": "Si2", "centre's_charge": 0.43, "centre's_neighbours": [{"atoms": "Si2–H5", "group": "H₂, which leaves", "length_ang": 1.975, "bond_order": 0.23, "charge": -0.27}, {"atoms": "Si2–Si1", "group": "SiH₃", "length_ang": 2.347, "bond_order": 0.95, "charge": 0.36, "angle_from_the_leaving_atom": 81}, {"atoms": "Si2–Si3", "group": "SiH₃", "length_ang": 2.382, "bond_order": 0.87, "charge": 0.3, "angle_from_the_leaving_atom": 171}, {"atoms": "Si2–Si4", "group": "SiH₃", "length_ang": 2.348, "bond_order": 0.94, "charge": 0.36, "angle_from_the_leaving_atom": 81}, {"atoms": "Si2–O6", "group": "O(O)", "length_ang": 1.74, "bond_order": 0.66, "charge": -0.54, "hydrogen_bonds_accepted": 1, "angle_from_the_leaving_atom": 80}], "other_changing_bonds": [{"atoms": "H5–H20", "length_ang": 0.988, "bond_order": 0.45}, {"atoms": "O7–H20", "length_ang": 1.244, "bond_order": 0.4}]}, {"point": "the products' complex", "molecules": "Si₄H₉O₂⁻ + H₂ + 3 H₂O", "free_energy_at_25_C_kJ_per_mol": {"ωB97M-V": -10.3, "PBE0-D3(BJ)": -0.8, "r²SCAN-D4": -16.4, "LC-ωPBE-D3(BJ)": 0.4, "CCSD(T)": -9.9, "ωB97M-V in C-PCM": -16.8}, "energy_without_thermal_terms_by_ωB97M-V_kJ_per_mol": -50.1, "centre": "Si2", "centre's_charge": 0.51, "centre's_neighbours": [{"atoms": "Si2–H5", "group": "H₂, which leaves", "length_ang": 4.378, "bond_order": 0, "charge": 0.0}, {"atoms": "Si2–Si1", "group": "SiH₃", "length_ang": 2.355, "bond_order": 0.95, "charge": 0.37}, {"atoms": "Si2–Si3", "group": "SiH₃", "length_ang": 2.352, "bond_order": 0.95, "charge": 0.36}, {"atoms": "Si2–Si4", "group": "SiH₃", "length_ang": 2.352, "bond_order": 0.95, "charge": 0.36}, {"atoms": "Si2–O6", "group": "O(O)", "length_ang": 1.679, "bond_order": 0.72, "charge": -0.6, "hydrogen_bonds_accepted": 0}], "imaginary_modes_counted_as_real_per_cm": ["27i"]}], "barrier": {"at_25_C_kJ_per_mol": {"ωB97M-V": 97.2, "PBE0-D3(BJ)": 87.4, "r²SCAN-D4": 74.3, "LC-ωPBE-D3(BJ)": 104.0, "CCSD(T)": 103.5, "ωB97M-V in C-PCM": 89.6}, "range_over_the_methods_kJ_per_mol": 29.7, "that_range_as_percent_of_ωB97M-V's_barrier": 31, "by_ωB97M-V_it_runs": "from the separate reactants to saddle 2", "its_parts_by_ωB97M-V_kJ_per_mol": {"energy_in_a_vacuum": -37.5, "the_continuum": 73.9, "zero_point_energy": 0.5, "thermal_enthalpy": -4.2, "minus_T_times_entropy": 64.5}, "the_same_rise_by_the_structures'_B3LYP-D4_kJ_per_mol": 102.9}, "rates": [{"celsius": 25, "barrier_by_ωB97M-V_kJ_per_mol": 97.2, "log10_of_the_rate_per_second_with_1_mol_per_L_of_etchant": {"ωB97M-V": -4.2, "PBE0-D3(BJ)": -2.5, "r²SCAN-D4": -0.2, "LC-ωPBE-D3(BJ)": -5.4, "CCSD(T)": -5.3, "ωB97M-V in C-PCM": -2.9}, "log10_of_the_dilute_rate_constant_from_the_separate_reactants_by_ωB97M-V_L_per_mol_s": -4.2}, {"celsius": 80, "barrier_by_ωB97M-V_kJ_per_mol": 108.5, "log10_of_the_rate_per_second_with_1_mol_per_L_of_etchant": {"ωB97M-V": -3.2, "PBE0-D3(BJ)": -1.7, "r²SCAN-D4": 0.2, "LC-ωPBE-D3(BJ)": -4.2, "CCSD(T)": -4.1, "ωB97M-V in C-PCM": -2.0}}], "net_reaction": {"about": "That bond's reaction with the neutral reagent, between separate molecules in the continuum with no explicit water, each at 1 mol/L but for water, which is pure. Against eight measured equilibria, ωB97M-V's net reactions are 28 kJ/mol (109%) too favourable for the four in which HF replaces a borate's OH, and 6 (47%) off on average for the rest.", "smiles": "OO + [SiH3][SiH]([SiH3])[SiH3] >> OO[Si]([SiH3])([SiH3])[SiH3] + [H][H]", "free_energy_at_25_C_kJ_per_mol": {"ωB97M-V": -20.6, "PBE0-D3(BJ)": -11.9, "r²SCAN-D4": -27.2, "LC-ωPBE-D3(BJ)": -13.4, "CCSD(T)": -20.1, "ωB97M-V in C-PCM": -28.1}, "energy_without_thermal_terms_by_ωB97M-V_kJ_per_mol": -18.9}, "other_saddles_or_held_points": {"about": "These are the structures' own B3LYP-D4 energies, with no thermal terms, above the reactants' complex. None is on the paths above.", "list": [{"between": ["the reactants' complex", "the products' complex"], "is_a_saddle": true, "energy_kJ_per_mol": 84.5, "changing_bonds_ang": ["Si–H 2.04", "H–H 0.96", "O–H 1.28"]}]}, "starts_in_the_search": 7898, "series": ["Si–H, with H or SiH₃ on the centre, in which what changes is the number of SiH₃ groups on the centre", "Si–H, with OH or SiH₃ on the centre, in which what changes is the number of SiH₃ groups on the centre", "Si–H, with F or SiH₃ on the centre, in which what changes is the number of SiH₃ groups on the centre", "Si–H, with SiH₃ or GeH₃ on the centre, in which what changes is the number of GeH₃ groups on the centre", "M–H with three M′H₃ groups, in which what changes is the elements M and M′", "Si–H, with SiH₃ or OSiH₃ on the centre, in which what changes is the number of OSiH₃ groups on the centre", "Si(SiH₃)₃–H with each etchant"], "structures_ang": {"the separate cluster": ["Si -0.854 -2.035 -0.219", "Si -0.554 0.232 0.304", "Si -0.176 1.452 -1.663", "Si 1.281 0.477 1.745", "H 0.366 -2.557 -0.890", "H -1.093 -2.835 1.012", "H -2.010 -2.222 -1.136", "H -1.780 0.748 0.977", "H 1.048 0.942 -2.337", "H 0.017 2.896 -1.365", "H -1.322 1.314 -2.602", "H 1.491 1.907 2.096", "H 1.077 -0.292 3.001", "H 2.510 -0.028 1.078"], "the reactants' complex": ["Si -0.199 -1.434 -1.845", "Si 1.326 -1.682 -0.078", "Si 2.802 0.130 0.009", "Si 0.214 -1.966 1.961", "H 2.115 -2.919 -0.379", "O -0.113 0.793 0.683", "O 0.167 1.696 1.801", "O -2.956 1.993 -1.478", "O -2.688 0.575 0.927", "O -0.197 2.420 -1.327", "H -0.446 -2.750 -2.497", "H 0.330 -0.511 -2.886", "H -1.507 -0.908 -1.383", "H 2.783 0.796 1.340", "H 2.509 1.143 -1.036", "H 4.209 -0.321 -0.206", "H 0.506 -3.316 2.529", "H -1.261 -1.886 1.803", "H 0.652 -0.974 2.976", "H 1.043 1.397 2.099", "H -2.993 1.455 -0.655", "H -1.994 2.189 -1.561", "H -1.672 0.609 0.848", "H -2.907 -0.368 0.916", "H -0.112 1.766 -0.545", "H 0.390 2.072 -2.013"], "saddle 1": ["Si 1.897 1.793 -1.194", "Si 1.600 -0.413 -0.472", "Si 2.249 -1.024 1.696", "Si 0.052 -1.730 -1.641", "H 2.827 -0.989 -1.206", "O -0.256 0.386 0.527", "O 0.047 1.235 1.671", "O -2.000 -1.254 1.659", "O -3.981 -0.027 0.075", "O -2.002 1.696 -0.960", "H 3.338 2.168 -1.259", "H 1.342 1.971 -2.566", "H 1.230 2.811 -0.330", "H 3.169 -2.199 1.629", "H 1.121 -1.413 2.583", "H 3.014 0.054 2.384", "H 0.366 -1.681 -3.098", "H -1.378 -1.358 -1.486", "H 0.182 -3.156 -1.224", "H 0.368 2.055 1.253", "H -1.292 -0.684 1.231", "H -1.772 -2.164 1.420", "H -3.375 -0.543 0.651", "H -3.381 0.633 -0.339", "H -1.310 1.235 -0.393", "H -2.056 2.598 -0.611"], "intermediate 1": ["Si 0.311 -2.924 -0.546", "Si 0.762 -1.028 0.753", "Si 2.251 0.613 -0.034", "Si -0.202 -0.799 2.874", "H 1.991 -1.777 1.398", "O -0.686 0.022 -0.130", "O -2.010 -0.551 0.069", "O -0.986 2.560 0.713", "O -1.070 3.319 -2.007", "O -0.655 0.620 -2.762", "H 1.490 -3.241 -1.403", "H -0.864 -2.829 -1.464", "H 0.085 -4.123 0.314", "H 3.280 -0.040 -0.895", "H 2.984 1.197 1.127", "H 1.701 1.755 -0.815", "H 0.783 -0.160 3.796", "H -0.504 -2.138 3.463", "H -1.453 0.005 2.965", "H -2.122 -1.109 -0.722", "H -0.890 1.603 0.455", "H -1.838 2.613 1.170", "H -0.915 2.422 -2.377", "H -1.071 3.163 -1.037", "H -0.614 0.357 -1.804", "H 0.240 0.469 -3.101"], "saddle 2": ["Si 0.820 -1.467 -1.827", "Si 0.991 0.466 -0.506", "Si -0.600 1.955 -1.469", "Si 3.067 1.502 -0.872", "H 2.143 -0.734 0.558", "O 0.181 0.556 1.030", "O 0.660 -0.317 2.092", "O -3.525 -1.131 1.579", "O -2.350 1.406 1.867", "O -1.089 -2.339 1.849", "H 0.216 -1.224 -3.169", "H -0.040 -2.472 -1.138", "H 2.158 -2.088 -2.028", "H -1.980 1.391 -1.536", "H -0.710 3.275 -0.781", "H -0.190 2.241 -2.876", "H 3.054 2.499 -1.982", "H 4.113 0.486 -1.178", "H 3.493 2.226 0.359", "H 1.612 -0.701 1.391", "H -2.659 -1.612 1.637", "H -3.824 -1.263 0.667", "H -1.441 1.170 1.585", "H -2.842 0.561 1.766", "H -0.421 -1.603 1.956", "H -0.837 -2.783 1.025"], "the products' complex": ["Si 1.778 -2.459 1.091", "Si 1.078 -0.718 -0.331", "Si 2.797 0.873 -0.553", "Si 0.467 -1.584 -2.431", "H -2.811 -2.572 0.446", "O -0.254 -0.049 0.443", "O -0.683 1.009 -0.508", "O -2.779 2.777 1.967", "O -0.172 3.115 0.938", "O -3.249 0.876 -0.060", "H 2.133 -1.954 2.445", "H 0.725 -3.499 1.244", "H 2.984 -3.102 0.504", "H 2.963 1.633 0.716", "H 2.537 1.842 -1.649", "H 4.081 0.181 -0.850", "H 0.432 -0.540 -3.488", "H 1.446 -2.624 -2.853", "H -0.876 -2.219 -2.351", "H 0.545 2.865 1.539", "H -1.849 2.968 1.710", "H -3.050 2.088 1.320", "H -2.238 -2.071 0.409", "H -0.327 2.296 0.355", "H -2.258 0.901 -0.280", "H -3.418 -0.033 0.228"]}, "run_times": ["search by a learned potential (OrbMol-v2) plus a model of solvation (26 atoms): 607 s on 32 vCPUs (AMD EPYC).", "convergence of saddles, with the descents to their ends, by B3LYP-D4 in C-PCM water, in PySCF, 3 runs (26 atoms): 644 to 848 s each on 8 vCPUs (AMD EPYC, Intel Xeon).", "relaxation of the lowest candidates by B3LYP-D4 in C-PCM water, in PySCF, 3 runs (26 atoms): 491 to 605 s each on 8 vCPUs (AMD EPYC, Intel Xeon).", "vibrations by B3LYP-D4 in C-PCM water, in PySCF, 7 runs (14 to 26 atoms): 98 to 753 s each on 16 vCPUs (AMD EPYC, Intel Xeon).", "def2-TZVPD single points in PySCF, in four functionals in SMD water, and in ωB97M-V also in C-PCM and a vacuum, 11 runs (2 to 26 atoms): 5 to 952 s each on 4 vCPUs (AMD EPYC, Intel Xeon).", "search by a learned potential (OrbMol-v2) plus a model of solvation, 3 runs (12 to 16 atoms): 27 to 329 s each on 16 vCPUs (AMD EPYC).", "relaxation of the lowest candidates by B3LYP-D4 in C-PCM water, in PySCF, 5 runs (2 to 16 atoms): 12 to 139 s each on 4 vCPUs (AMD EPYC, Intel Xeon).", "vibrations by B3LYP-D4 in C-PCM water, in PySCF, 3 runs (2 to 12 atoms): 4 to 170 s each on 4 vCPUs (AMD EPYC).", "search by a learned potential (OrbMol-v2) plus a model of solvation, 2 runs (2 to 4 atoms): 13 to 60 s each on 4 vCPUs (AMD EPYC)."]}